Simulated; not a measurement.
{"formula": "YRhAg2", "space_group": "P4/mmm", "property": "Bader charges", "method": {"name": "r²SCAN, with Bader's analysis of the density", "program": "our DFT code", "known_error": "In our tests on over 100 crystals, our DFT code's and VASP's mean charges of an element differed by 0.01 e in the median, and by about 0.3 e at most, in perchlorates, where our DFT code's match a calculation with all the electrons."}, "notes": ["A Bader charge is not an oxidation state: in a salt it's usually smaller, and in an alloy it also counts how the atoms share the space.", "Our own script averages the atoms' charges, and gives any maximum of the density on a bond between two like atoms of a non-metal or metalloid to those atoms.", "Electrons between the atoms, as in an electride, count as an atom's unless the density has a maximum there."], "structure": {"cell": {"a": 4.005, "c": 4.553}, "sites": [["Y", "1a", 0, 0, 0], ["Rh", "1c", 0.5, 0.5, 0], ["Ag", "2e", 0, 0.5, 0.5]], "relaxed_in": "r²SCAN", "starting_structure": "a calculated one from the Alexandria database"}, "values": {"mean_charges_e": {"Y": 1.68, "Rh": -0.89, "Ag": -0.39}, "mean_basin_volumes_Å3": {"Y": 13.8, "Rh": 21.1, "Ag": 19.1}}, "ground_state": {"method": "r²SCAN", "program": "our DFT code", "energy_above_hull_meV_per_atom": 51, "magnetic_order": "none"}, "run_times": {"this_property": ["Our DFT code, r²SCAN single point with Bader charges (4 atoms, 2,880 k-points): 22 s on 4 vCPUs (Intel Xeon)."]}}